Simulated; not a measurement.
{"formula": "SiPN3", "space_group": "Cc", "property": "relaxed structure and formation energy", "method": {"name": "r²SCAN", "program": "dft", "known_error": "On compounds other than oxides and halides in our tests, it missed measured formation enthalpies by 0.06 eV per atom and volumes by 1.6% on average. Its competing phases and elements may have used any of our builds. Put on one zero, their energies agreed within 0.13 meV per atom in nine of ten, but about one magnetic run in fifty ended in another state."}, "notes": ["A learned potential took the relaxation's first steps, and DFT finished it. No distortion of lower symmetry was looked for, except any that an order of spins or orbitals brings, so the crystal may be unstable against one.", "The hull is built from a list of measured and predicted phases of these elements, in the same method. Most of those were relaxed by a learned potential and then loosely by DFT, which in a few left the potential's cell as it was.", "A label such as Si1 counts that element's sites, in the structure's order.", "The relaxed crystal is itself among the listed phases, one from the Materials Project.", "The gap in r²SCAN is typically 20 to 30% too narrow, by our tests."], "structure": {"cell": {"a": 5.249, "b": 9.133, "c": 9.361, "beta": 90.18}, "sites": [["Si", "4a", 0, 0.1593, 0], ["Si", "4a", 0.1761, 0.3388, 0.2485], ["P", "4a", 0.0059, 0.1713, 0.4949], ["P", "4a", 0.1845, 0.331, 0.7462], ["N", "4a", 0.0749, 0.011, 0.4651], ["N", "4a", 0.1056, 0.4897, 0.7161], ["N", "4a", 0.2097, 0.2894, 0.4254], ["N", "4a", 0.222, 0.279, 0.919], ["N", "4a", 0.4612, 0.2844, 0.6749], ["N", "4a", 0.4698, 0.2848, 0.1693]], "relaxed_in": "r²SCAN", "before_relaxation": {"source": "a calculated one from the Alexandria database", "space_group": "Cc", "cell": {"a": 5.296, "b": 9.2, "c": 9.425, "beta": 90.18}, "sites": [["Si", "4a", 0, 0.1594, 0], ["Si", "4a", 0.1777, 0.3386, 0.2485], ["P", "4a", 0.0059, 0.1715, 0.495], ["P", "4a", 0.1862, 0.3309, 0.7462], ["N", "4a", 0.073, 0.0112, 0.4659], ["N", "4a", 0.1091, 0.4897, 0.7169], ["N", "4a", 0.2108, 0.2885, 0.4253], ["N", "4a", 0.2236, 0.2776, 0.9186], ["N", "4a", 0.4615, 0.2834, 0.6747], ["N", "4a", 0.4701, 0.2835, 0.1691]]}}, "values": {"formation_energy_eV_per_atom": -0.806, "energy_above_hull_meV_per_atom": 17, "cohesive_energy_eV_per_atom": 5.29, "band_gap_eV": 4.49, "gap_is_direct": false, "least_direct_gap_eV": 4.61, "density_g_per_cm3": 2.99, "volume_Å3_per_atom": 11.22, "magnetic_order": "none", "dimensions_of_bonding": 3, "is_polar": true, "nearest_neighbours_Å": {"P–N": 1.53, "Si–N": 1.64}, "neighbours": {"Si1 and Si2": "4 N at 1.64 to 1.78 Å [SiN₄ tetrahedron, angles 101 to 120°]", "P1 and P2": "4 N at 1.53 to 1.71 Å", "N1 and N2": "1 P at 1.53 Å and 1 Si at 1.64 Å (P–N–Si 144°)", "N3 and N5": "1 P at 1.65 to 1.66 Å and 2 Si at 1.73 to 1.74 Å", "N4 and N6": "2 P at 1.69 to 1.71 Å and 1 Si at 1.77 to 1.78 Å"}, "shortest_distances_of_other_pairs_Å": {"Si–Si": 2.9}, "lowest_mixture_of_other_formulas": [{"formula": "P3N5", "space_group": "C2/c", "share_of_atoms": 0.533, "formation_energy_eV_per_atom": -0.421, "structure_is_from": "the Materials Project"}, {"formula": "Si3N4", "space_group": "P6_3/m", "share_of_atoms": 0.467, "formation_energy_eV_per_atom": -1.283, "structure_is_from": "the Materials Project"}], "energy_above_that_mixture_meV_per_atom": 17}, "notes_on_the_results": {"notes": ["Through its 4 N, each Si shares corners with 2 Si (Si–N–Si 114 to 119°) and 5 P. Through its 4 N, each P shares corners with 5 Si and 2 P (P–N–P 115 to 119°).", "The formation energy is relative to diamond Si, black P (measured enthalpies usually start from red P or else from white P, which lies higher) and N₂ molecules.", "Another structure of this formula, one from the Materials Project in space group P2_1, lies 8 meV per atom below the crystal. That structure has a formation energy of −0.814 eV per atom and 11.2 Å³ per atom, and is listed with 10 atoms in its primitive cell. On its own mesh of k-points, that structure's gap is 5.0 eV in r²SCAN.", "No moments survive from a start with parallel spins.", "The band gap is indirect, from a point near k = (0, 0, 0.38) to Γ. At their nearest, the two edges' k-points lie 0.26 Å⁻¹ apart. The least direct gap lies at a point near k = (0.04, 0, −0.09). Here k is in the reciprocal axes of the conventional cell."]}, "run_times": {"relaxation_and_ground_state": ["The learned potential PET-MAD, first guess at the structure, which DFT may not use (20 atoms): 15 s on 4 vCPUs (Intel Xeon).", "r²SCAN single point (20 atoms, 48 k-points, spin-polarised): 21 s on 4 vCPUs (AMD EPYC).", "r²SCAN single point (20 atoms, 160 k-points): 9 s on 16 vCPUs (AMD EPYC).", "r²SCAN relaxation (20 atoms, 48 k-points, 6 steps): 9 s on 16 vCPUs (AMD EPYC).", "r²SCAN single point with band energies (20 atoms, 48 k-points, bands at 78 k-points): 11 s on 16 vCPUs (AMD EPYC).", "r²SCAN single point with band energies, 2 runs (20 atoms, 48 k-points): 17 s (bands at 11 k-points) and 21 s (bands at 27 k-points) on 4 vCPUs (AMD EPYC).", "Together these used 13 vCPU-minutes."]}}